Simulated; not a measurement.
{"formula": "Ag2GaAlO4", "space_group": "P-3m1", "property": "point defect", "of": {"defect": "Ag on Ga's site"}, "method": {"name": "r²SCAN supercell at one k-point, searched from several starting structures in PBEsol, corrected for its size, and set against HSE06's band edges", "program": "VASP 6.6.1, with our DFT code for the band edges and the permittivity, and pydefect 0.10.1 for the correction", "known_error": "This sort of defect wasn't checked systematically, but donors' levels deeper than 0.1 eV were 0.4 eV from measured ones on average, and anion vacancies' 0.6 eV; formation energies were 0.5 eV off for Schottky and Frenkel pairs, nearly all in halides, and a like calculation of neutral oxygen vacancies was 0.8 eV off."}, "notes": ["Charges from +2 to −4 were calculated, in a supercell of 96 atoms whose images lie 10.2 Å apart. There, at one mean-value k-point, away from Γ, VASP relaxed 25 defect structures with PBEsol, and then, with r²SCAN, the best at each charge that the defect held. A relaxation stops, often at its first step in the second functional, once it is predicted to gain under 4 meV more in the first or 8 meV in the second, and that gain is counted. One that runs out of steps may have up to 50 meV left. The size correction (after Kumagai and Oba) uses a static permittivity of 8.2 to 11.4 by axis.", "Where Ag has a partly filled d or f shell, its levels are less sure, since r²SCAN misplaces such a shell.", "Each charge's spin was chosen at a k-point that splits degenerate levels, and in PBEsol unless another came close there, so a higher one may be the true one. Only the nearest neighbours are listed, so longer bonds may be left out. HSE06 often makes so wide a gap too narrow, by a few tenths of an eV or, in the widest, by over 2 eV, so levels may lie further from one edge or both than is given, and one just inside the true gap may be missed. The edges' error also passes into the formation energies of charged states, and of those with a shallow or localised carrier.", "The remaining notes are on the crystal's structure and ground state.", "r²SCAN puts Cu's and Ag's filled d levels too high, so such a compound's gap is typically 0.8 to 1.5 eV too narrow, and can close."], "caution": "Some of these results are doubtful; see the notes after them.", "structure": {"cell": {"a": 2.931, "c": 12.349}, "sites": [["Ag", "2d", "1/3", "2/3", 0.253], ["Ga", "1a", 0, 0, 0], ["Al", "1b", 0, 0, 0.5], ["O", "2d", "1/3", "2/3", 0.0827], ["O", "2d", "1/3", "2/3", 0.4238]], "relaxed_in": "r²SCAN", "starting_structure": "a calculated one from the Open Quantum Materials Database"}, "values": {"host_band_gap_eV": 2.42, "stable_charges": null, "transition_levels": [{"charges": "+2/+1", "above_valence_band_eV": null, "below_conduction_band_eV": null}, {"charges": "+1/0", "above_valence_band_eV": null, "below_conduction_band_eV": null}, {"charges": "0/-1", "above_valence_band_eV": 1.8, "below_conduction_band_eV": 0.63}], "formation_energy_with_fermi_level_at_valence_band_top_eV": {"+2": null, "+1": null, "0": 2.24, "-1": 4.03, "-2": 6.57}, "formation_energy_with_fermi_level_in_mid_gap_eV": 2.24, "growth_for_these_energies": {"chemical_potentials_from_elements_at_0_K_eV": {"Ag": 0.0, "Ga": -3.86}, "in_equilibrium_with": ["the phases into which the crystal would decompose, in its place", "elemental Ag", "solid AgAlO₂ from the Materials Project", "solid AgGaO₂ from the Materials Project", "solid Al₂O₃ from the Materials Project"]}, "unpaired_electrons": {"+2": 0, "+1": 1, "0": 2, "-1": 1}}, "ground_state": {"method": "r²SCAN", "program": "our DFT code", "energy_above_hull_meV_per_atom": 8, "magnetic_order": "none"}, "notes_on_the_results": {"notes": ["Aligned by the mean electrostatic potential, HSE06's valence-band top lies 0.69 eV below r²SCAN's, and its conduction-band bottom 0.24 eV above r²SCAN's, whose gap is 1.49 eV with the supercell's settings. Unless it is said below, a deep level stays put while those edges move, so its depth changes by that edge's shift.", "At a charge of −1, with one unpaired electron and 44% of the atoms' spin on one Ag, it has 6 O at 2.14 to 2.32 Å, where Ga had 6 O at 1.98 Å. At a charge of 0, with two unpaired electrons and 36% of the atoms' spin on one Ag, it has 6 O at 2.13 Å, where Ga had 6 O at 1.98 Å. At a charge of +1, with one unpaired electron and 65% of the atoms' spin on one Ag and two O, it has 6 O at 2.05 to 2.15 Å, where Ga had 6 O at 1.98 Å. At a charge of +2, it has 6 O at 2.05 Å, where Ga had 6 O at 1.98 Å.", "At a charge of −2 it or the atoms near it can rearrange, but the best such structure that was found seems to miss being stable by 0.11 eV (which isn't settled) where it comes nearest: it has 6 O at 2.17 to 2.63 Å, where Ga had 6 O at 1.98 Å, and lies 0.9 Å off the site.", "By these energies the crystal can't form from O₂ at 1000 K and 1 bar (−1.10 eV for O), so, of the growths that its competing phases allow, the one that needs the least of that gas is taken, whether or not it is the best. These energies put the crystal 8 meV per atom above its competing phases of other formulas, which is within the functional's error, so it is taken as level with them, which narrows the chemical potentials' range or fixes them.", "The following capture's numbers are only for information, and aren't settled, since the energy of one of its two charges isn't. At a charge of +1 the defect can capture an electron from the conduction-band bottom, which frees 1.71 eV. The atoms then move, by 1.2 amu^½ Å in mass-weighted distance, and give 0.36 eV to phonons, so the emission peaks at 1.34 eV. Of that relaxation, 0.13 eV is the correction for the cell's size, mostly for the ions' polarisation beyond it. The motion and its forces are only those within the cell. By the forces that set off that motion, the phonons' mean energy is 62 meV. That makes the band 0.35 eV wide at half its height in the cold, and 0.39 eV at 300 K. The classical barrier to capture and the Huang–Rhys factor are too sensitive to the small forces that were left on the initial structure to be given. Any error in HSE06's gap passes into these energies. Stiff modes rule the phonons' mean energy, so a Huang–Rhys factor made from it would be a lower bound. This isn't the light of a transition within Ag's own d or f shells, which wasn't calculated. In our tests in GaN, this method's emission peaks were 0.15 to 0.9 eV too low.", "This method gives each carrier all of its band edge's move from r²SCAN to HSE06, or none of it, though a carrier may really take a part. Carriers that several atoms near the defect share are given none, which may leave the calculated state too low at a charge of +2 and +1. So the energy at a charge of +2 or +1 turns on that, and isn't settled. That leaves the list of stable charges and the levels (+2/+1) and (+1/0) unsettled.", "These numbers aren't settled, and are only for information. The charges that came out stable are +2, +1, 0 and −1. With the Fermi level at the valence-band top, the formation energy came out at 1.16 eV at a charge of +2 and 1.52 eV at +1. Counted from the valence-band top, the runs put the level (+2/+1) at 0.36 eV and the level (+1/0) at 0.72 eV."]}, "run_times": {"this_property": ["Our DFT code, r²SCAN single point (8 atoms, 128 k-points): 5 s on 4 vCPUs (AMD EPYC).", "Our DFT code, HSE06 single point with band energies (8 atoms, 225 k-points, bands at 3 k-points): 62 s on 16 vCPUs (AMD EPYC).", "Our DFT code, r²SCAN single point with band energies (8 atoms, 225 k-points, bands at 4 k-points): 7 s on 4 vCPUs (AMD EPYC).", "Our DFT code, r²SCAN DFPT Γ-point phonons, permittivity and Born charges with their ground state (8 atoms, 225 k-points, further k-points of its own for the field's response): 18 s on 16 vCPUs (AMD EPYC).", "pydefect, finite-size charge corrections, 24 runs: 2 to 4 s each on 4 vCPUs, summing to 57 s.", "Its runs, timed or not, include those on the perfect crystal, and any on an element, but not those behind its hull of competing phases."]}}